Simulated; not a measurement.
{"material": "amorphous Si₀.₈La₀.₂O₁.₃₈N₀.₃₅ on GaN", "family": "amorphous insulators on GaN and silicon carbide", "design": {"channel": "GaN", "host": "Si", "guest": "La", "share": 0.2, "nitrogen": 0.2}, "what": "one cell of amorphous Si₀.₈La₀.₂O₁.₃₈N₀.₃₅", "formula": "La8N14O55Si32", "method": "Quenched from the melt with the learned potential PET-MAD, which also gave the vibrations, and relaxed with its cell in r²SCAN (our DFT code). The gap with vibrations is from one snapshot, so its difference from the gap at rest is noisy. A gap is at Γ. It passes over one filled level for every 20 anions, and up to as many empty ones that are spread over fewer than ten atoms. The optical permittivity is from r²SCAN in VASP.", "check_against_measurements": {"summary": "Barriers for holes were compared with 18 photoemission values from three groups, mostly of simple oxides on GaN. A change of insulator within one group's values was 0.63 eV off, against 1.03 eV for predicting no change, but among the metal oxides alone it was hardly better than predicting no change. Barriers for electrons failed the same check (1.6 eV off, no better than no change), and oxynitrides, the interface's own dipole and the other properties are unchecked.", "properties": {"barrier for holes": {"bar": "missed, with an error in a change of 0.63 eV, where 0.5 was allowed and predicting no change gives 1.03", "least_change_taken_as_resolved": "0.65 eV"}}, "failed": {"barrier for electrons": "an error in a change of 1.63 eV, against a bar of 0.50 and 1.60 for predicting no change"}}, "known_limit": "Against 12 measured cases on GaN and SiC, ten of this method's conduction edges were within about 0.8 eV, as often high as low. MgO's was about 3 eV too low, and that of an oxide of Al and Ti 1.5 eV too high. So a change in the barrier for electrons between insulators was no better than predicting none.", "caveats": ["By our own rule, a cell is partly crystallised if its cations' strongest Bragg peak is over half a perfect crystal's. Glassy ones have 0.15 to 0.4 of it, and some lie between.", "The hybrid's gaps of these glasses can miss those of real films by about 2 eV either way. Silica's is 9.9 eV against a measured 8.9 (Afanas'ev and Stesmans, 2000), and MgO's barriers on GaN are 2.3 eV for holes and 0.1 for electrons, against a measured 1.2 and 2.8 (Supardan and colleagues, 2019)."], "quench_ps": 13.8, "partly_crystallised": false, "density_g_cm3": 3.166, "optical_permittivity_zz": 2.764, "gap_ev": {"r2scan": 3.764, "hse06": 4.803, "dielectric_dependent_pbe0": 6.498, "dielectric_dependent_pbe0_with_vibrations": 6.38}, "cations": {"La": {"anions_around": 5.75, "median_bond_angstrom": 2.46}, "Si": {"anions_around": 4.0, "median_bond_angstrom": 1.643}}, "largest_force_left_ev_angstrom": 0.053, "structure_from_learned_potential": {"lattice_angstrom": [[11.691, 0.0, 0.0], [0.0, 11.691, 0.0], [0.0, 0.0, 11.691]], "sites_fractional": [["La", 0.72, 0.1004, 0.4857], ["N", 0.7419, 0.3541, 0.1648], ["N", 0.7587, 0.4285, 0.7474], ["Si", 0.5077, 0.3356, 0.6609], ["O", 0.2905, 0.9382, 0.1848], ["N", 0.3236, 0.0914, 0.8287], ["O", 0.5091, 0.1042, 0.4813], ["O", 0.8686, 0.3387, 0.3868], ["O", 0.3801, 0.712, 0.3666], ["O", 0.5255, 0.8507, 0.7796], ["Si", 0.7432, 0.4648, 0.0793], ["O", 0.3799, 0.2484, 0.3471], ["O", 0.2577, 0.7504, 0.5595], ["N", 0.3581, 0.9304, 0.4628], ["O", 0.1112, 0.7132, 0.3894], ["La", 0.3497, 0.8088, 0.0564], ["Si", 0.6643, 0.5315, 0.6914], ["O", 0.5459, 0.4673, 0.6597], ["La", 0.6411, 0.1358, 0.1712], ["Si", 0.2714, 0.6913, 0.8211], ["O", 0.952, 0.1014, 0.3386], ["La", 0.9842, 0.747, 0.1307], ["Si", 0.8773, 0.0272, 0.2443], ["Si", 0.0382, 0.6789, 0.737], ["Si", 0.4766, 0.989, 0.398], ["O", 0.4656, 0.3146, 0.5323], ["O", 0.8954, 0.8777, 0.9853], ["O", 0.6786, 0.9795, 0.6841], ["Si", 0.3329, 0.2379, 0.8348], ["Si", 0.5069, 0.7302, 0.7092], ["O", 0.3104, 0.1683, 0.1584], ["O", 0.5341, 0.721, 0.0704], ["O", 0.646, 0.6987, 0.3714], ["Si", 0.4387, 0.0931, 0.9249], ["Si", 0.2282, 0.9855, 0.79], ["O", 0.6718, 0.2473, 0.349], ["Si", 0.749, 0.3575, 0.3103], ["O", 0.7507, 0.0228, 0.3053], ["N", 0.4976, 0.7501, 0.5624], ["N", 0.9623, 0.4275, 0.5964], ["Si", 0.8673, 0.5031, 0.6719], ["La", 0.937, 0.0977, 0.9387], ["O", 0.0262, 0.228, 0.5027], ["O", 0.1557, 0.2049, 0.3183], ["La", 0.1577, 0.4337, 0.6696], ["Si", 0.2713, 0.2562, 0.2582], ["Si", 0.377, 0.0426, 0.1672], ["Si", 0.7805, 0.8868, 0.6507], ["O", 0.864, 0.6699, 0.3166], ["Si", 0.4119, 0.2058, 0.4705], ["N", 0.4549, 0.0217, 0.044], ["O", 0.8122, 0.2555, 0.5907], ["Si", 0.3694, 0.7814, 0.484], ["Si", 0.739, 0.6163, 0.3085], ["Si", 0.6078, 0.959, 0.8044], ["O", 0.0265, 0.7781, 0.8325], ["Si", 0.7926, 0.8336, 0.9081], ["O", 0.6948, 0.9341, 0.9098], ["O", 0.3889, 0.3151, 0.7315], ["O", 0.8544, 0.4834, 0.9987], ["O", 0.428, 0.2358, 0.9372], ["O", 0.3928, 0.672, 0.7544], ["N", 0.9306, 0.5821, 0.778], ["O", 0.3002, 0.1493, 0.5307], ["O", 0.0388, 0.5948, 0.9824], ["N", 0.2797, 0.6394, 0.9558], ["O", 0.6367, 0.516, 0.0018], ["N", 0.1686, 0.6138, 0.7506], ["O", 0.1652, 0.6269, 0.153], ["O", 0.7123, 0.4877, 0.3513], ["O", 0.2237, 0.979, 0.6514], ["Si", 0.953, 0.515, 0.906], ["N", 0.023, 0.7121, 0.5971], ["O", 0.7294, 0.7943, 0.5571], ["Si", 0.1113, 0.8643, 0.9009], ["Si", 0.2538, 0.0157, 0.5241], ["O", 0.21, 0.3007, 0.8468], ["O", 0.8474, 0.0888, 0.125], ["O", 0.187, 0.5429, 0.5089], ["O", 0.6165, 0.2551, 0.6932], ["O", 0.064, 0.2267, 0.0121], ["O", 0.2566, 0.3888, 0.2374], ["O", 0.5889, 0.9097, 0.43], ["O", 0.8121, 0.2021, 0.8143], ["O", 0.5469, 0.0749, 0.8379], ["O", 0.8148, 0.8233, 0.7683], ["O", 0.9375, 0.9031, 0.2451], ["Si", 0.919, 0.3188, 0.5154], ["Si", 0.7536, 0.2837, 0.7241], ["O", 0.7423, 0.7161, 0.9652], ["N", 0.0981, 0.0017, 0.8554], ["O", 0.1807, 0.4323, 0.0239], ["N", 0.4836, 0.0415, 0.2678], ["Si", 0.1429, 0.6771, 0.5223], ["O", 0.6167, 0.6503, 0.7461], ["Si", 0.0693, 0.1404, 0.401], ["Si", 0.1187, 0.3329, 0.952], ["Si", 0.6431, 0.652, 0.0408], ["La", 0.9424, 0.8144, 0.439], ["N", 0.2517, 0.8427, 0.8426], ["O", 0.1313, 0.0258, 0.4543], ["O", 0.1224, 0.8361, 0.0355], ["O", 0.7241, 0.6025, 0.1606], ["La", 0.2566, 0.5644, 0.3156], ["O", 0.0225, 0.3986, 0.87], ["O", 0.7646, 0.5719, 0.5998], ["Si", 0.6138, 0.7805, 0.4789], ["Si", 0.1765, 0.5724, 0.0246], ["O", 0.8655, 0.9599, 0.5724]]}, "structure_after_r2scan": {"lattice_angstrom": [[11.785, 0.058, 0.143], [0.058, 11.702, 0.12], [0.143, 0.12, 11.738]], "sites_fractional": [["La", 0.72, 0.1029, 0.5029], ["N", 0.7464, 0.3566, 0.1762], ["N", 0.7579, 0.4273, 0.7492], ["Si", 0.5124, 0.3335, 0.6591], ["O", 0.2917, 0.9361, 0.1984], ["N", 0.3144, 0.0942, 0.8208], ["O", 0.5175, 0.0996, 0.4697], ["O", 0.8707, 0.3378, 0.3925], ["O", 0.3785, 0.7099, 0.3667], ["O", 0.5158, 0.8439, 0.7752], ["Si", 0.7425, 0.4663, 0.087], ["O", 0.3987, 0.2528, 0.3424], ["O", 0.2575, 0.7547, 0.5584], ["N", 0.3654, 0.931, 0.4581], ["O", 0.112, 0.7189, 0.392], ["La", 0.3375, 0.8113, 0.0601], ["Si", 0.6658, 0.5291, 0.6896], ["O", 0.5519, 0.4645, 0.6524], ["La", 0.6542, 0.1496, 0.1885], ["Si", 0.2676, 0.6913, 0.8226], ["O", 0.985, 0.1128, 0.3099], ["La", 0.9725, 0.7518, 0.1253], ["Si", 0.8913, 0.0356, 0.248], ["Si", 0.036, 0.6803, 0.7385], ["Si", 0.4838, 0.9863, 0.3882], ["O", 0.4797, 0.3072, 0.531], ["O", 0.8799, 0.8784, 0.982], ["O", 0.6732, 0.9717, 0.6828], ["Si", 0.3301, 0.2387, 0.8294], ["Si", 0.5014, 0.7246, 0.706], ["O", 0.3151, 0.1683, 0.1649], ["O", 0.5235, 0.715, 0.0755], ["O", 0.647, 0.6978, 0.3722], ["Si", 0.426, 0.0867, 0.9183], ["Si", 0.2245, 0.9869, 0.7819], ["O", 0.6733, 0.2534, 0.3624], ["Si", 0.7526, 0.3603, 0.3209], ["O", 0.7742, 0.0418, 0.3266], ["N", 0.4959, 0.7477, 0.56], ["N", 0.9636, 0.4236, 0.5986], ["Si", 0.8692, 0.5012, 0.674], ["La", 0.9386, 0.0972, 0.9388], ["O", 0.0232, 0.221, 0.4998], ["O", 0.1734, 0.233, 0.3312], ["La", 0.1539, 0.4411, 0.6741], ["Si", 0.2894, 0.2659, 0.2582], ["Si", 0.3765, 0.0391, 0.1665], ["Si", 0.776, 0.8788, 0.6512], ["O", 0.8636, 0.6708, 0.3114], ["Si", 0.4244, 0.2049, 0.4657], ["N", 0.4293, 0.0078, 0.0336], ["O", 0.8162, 0.2535, 0.5989], ["Si", 0.3702, 0.7816, 0.4813], ["Si", 0.74, 0.6165, 0.3099], ["Si", 0.596, 0.9506, 0.8008], ["O", 0.0222, 0.7782, 0.8334], ["Si", 0.7805, 0.83, 0.908], ["O", 0.6776, 0.9235, 0.9068], ["O", 0.3914, 0.3168, 0.7278], ["O", 0.8502, 0.4826, 0.0001], ["O", 0.4205, 0.2291, 0.9321], ["O", 0.3883, 0.6667, 0.7547], ["N", 0.9319, 0.5786, 0.778], ["O", 0.3123, 0.15, 0.5264], ["O", 0.0323, 0.5945, 0.9825], ["N", 0.27, 0.6411, 0.9582], ["O", 0.6334, 0.512, 0.0133], ["N", 0.1666, 0.6168, 0.7529], ["O", 0.1509, 0.6254, 0.1544], ["O", 0.7167, 0.4896, 0.36], ["O", 0.2251, 0.9803, 0.6439], ["Si", 0.9506, 0.5139, 0.9081], ["N", 0.0244, 0.7126, 0.5988], ["O", 0.7264, 0.7907, 0.5569], ["Si", 0.1073, 0.8654, 0.8948], ["Si", 0.262, 0.0189, 0.5175], ["O", 0.2121, 0.3096, 0.8471], ["O", 0.8475, 0.0882, 0.1279], ["O", 0.1909, 0.5478, 0.5097], ["O", 0.6192, 0.2532, 0.6977], ["O", 0.0688, 0.2202, 0.0095], ["O", 0.2858, 0.3983, 0.2279], ["O", 0.5941, 0.9061, 0.4218], ["O", 0.8076, 0.1998, 0.8217], ["O", 0.5337, 0.0666, 0.8295], ["O", 0.8074, 0.8149, 0.7694], ["O", 0.9387, 0.9055, 0.248], ["Si", 0.9216, 0.316, 0.5193], ["Si", 0.7534, 0.2832, 0.7299], ["O", 0.7338, 0.7118, 0.9687], ["N", 0.0929, 0.0014, 0.845], ["O", 0.1708, 0.4312, 0.029], ["N", 0.491, 0.0384, 0.2561], ["Si", 0.1452, 0.6819, 0.5233], ["O", 0.6117, 0.6458, 0.7421], ["Si", 0.0831, 0.1504, 0.3937], ["Si", 0.1181, 0.3323, 0.9539], ["Si", 0.6344, 0.6486, 0.0467], ["La", 0.94, 0.8097, 0.4382], ["N", 0.2473, 0.8434, 0.8385], ["O", 0.1451, 0.0354, 0.4452], ["O", 0.1114, 0.8441, 0.0312], ["O", 0.7208, 0.6023, 0.1648], ["La", 0.2548, 0.5689, 0.3123], ["O", 0.02, 0.3965, 0.8751], ["O", 0.7695, 0.5719, 0.6011], ["Si", 0.6138, 0.7791, 0.4783], ["Si", 0.1673, 0.5718, 0.0273], ["O", 0.8631, 0.9529, 0.5745]]}, "run_times": ["r²SCAN and HSE06 on the channel's crystal in our DFT code (4 atoms): 11 s on 16 vCPUs (Intel Xeon).", "melt, quench and vibrations of the glass with PET-MAD, 6 runs (109 atoms): 843 to 1,256 s each on 4 vCPUs (Intel Xeon).", "r²SCAN relaxation of the glass in our DFT code, 6 runs (109 atoms): 175 to 300 s each on 16 vCPUs (AMD EPYC, Intel Xeon).", "levels of the glass in our DFT code, once with HSE06 and twice with dielectric-dependent PBE0, 6 runs (109 atoms): 195 to 388 s each on 16 vCPUs (AMD EPYC, Intel Xeon).", "melt and quench of the insulator on the channel with PET-MAD, 10 runs (299 atoms): 938 to 2,266 s each on 16 vCPUs (AMD EPYC, Intel Xeon).", "r²SCAN relaxation of the stack in our DFT code, 10 runs (389 atoms): 418 to 1,107 s each on 16 vCPUs (AMD EPYC, Intel Xeon)."]}